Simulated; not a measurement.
{"formula": "C17H12O3S", "space_group": "P2_1", "property": "relaxed structure and formation energy", "method": {"name": "r²SCAN+rVV10", "program": "dft", "known_error": "On molecular and organic crystals with hydrogen in our tests, none with a Hubbard U, it put 14 formation energies 0.1 eV per atom below their measured enthalpies, and made volumes 5% too small, on average. Its competing phases and elements may have used any of our builds. Put on one zero, their energies agreed within 0.13 meV per atom in nine of ten, but about one magnetic run in fifty ended in another state."}, "notes": ["The hull is built from a list of measured and predicted phases of these elements, in the same method. Most of those were relaxed by a learned potential and then loosely by DFT, which in a few left the potential's cell as it was.", "The formation energy leaves out zero-point energy, which matters with so much hydrogen.", "The cohesive energy is relative to free atoms, and not to free molecules.", "An organic compound can lie far above the hull and still keep, since its bonds change only over high barriers.", "The groups are judged by their atoms' distances, and leave out bonds to metals.", "A label such as C1 counts that element's sites, in the structure's order.", "The formation energy is relative to graphite, H₂ molecules, O₂ molecules and orthorhombic S₈.", "Our list of phases has no other structure of this formula, so none was compared."], "caution": "Some of these results are doubtful; see the notes after them.", "values": {"formation_energy_eV_per_atom": -0.135, "energy_above_hull_meV_per_atom": 214, "cohesive_energy_eV_per_atom": 5.31, "band_gap_eV": 1.09, "gap_is_direct": false, "least_direct_gap_eV": 1.22, "density_g_per_cm3": 1.53, "volume_Å3_per_atom": 9.75, "magnetic_order": "none", "covalent_groups_of_non_metals_per_formula_unit": {"C17H12O3S": 1}, "dimensions_of_bonding": 0, "is_polar": true, "nearest_neighbours_Å": {"H–O": 0.99, "C–H": 1.08, "C–O": 1.22, "C–C": 1.36, "C–S": 1.76}, "neighbours": {"C1": "3 H (2 at 1.09 and 1 at 1.10 Å) and 1 C at 1.48 Å", "C2, C5 and C10": "3 C at 1.36 to 1.48 Å", "C3, C6 and C17": "1 O at 1.22 to 1.35 Å and 2 C at 1.40 to 1.48 Å", "C4 and C7": "2 C at 1.36 to 1.48 Å (120 to 122° apart) and 1 S at 1.76 to 1.77 Å", "C8, C9, C11, C12, C13, C14, C15 and C16": "1 H at 1.08 to 1.09 Å and 2 C at 1.39 to 1.40 Å (C–C–C 120°)", "H1, H2, H3, H4, H5, H6, H7, H9, H10, H11 and H12": "1 C at 1.08 to 1.10 Å", "H8": "1 O at 0.99 Å, facing 1 O at 1.72 Å (O–H···O 178°)", "O1 and O2": "1 C at 1.22 to 1.23 Å", "O3": "1 H at 0.99 Å and 1 C at 1.35 Å", "S": "2 C at 1.76 and 1.77 Å (103° apart)"}, "lowest_mixture_of_other_formulas": [{"formula": "C", "share_of_atoms": 0.47}, {"formula": "H2O", "space_group": "R-3", "share_of_atoms": 0.273, "formation_energy_eV_per_atom": -1.067, "structure_is_from": "the Materials Project"}, {"formula": "CH4", "space_group": "I-43m", "share_of_atoms": 0.227, "formation_energy_eV_per_atom": -0.258, "structure_is_from": "the Materials Project"}, {"formula": "S", "share_of_atoms": 0.03}], "energy_above_that_mixture_meV_per_atom": 214}, "structure": {"cell": {"a": 10.794, "b": 5.38, "c": 11.258, "beta": 100.22}, "sites": [["C", "2a", 0.0212, 0.0132, 0.2599], ["C", "2a", 0.0783, 0.3605, 0.7006], ["C", "2a", 0.1164, 0.4337, 0.5854], ["C", "2a", 0.1357, 0.1653, 0.7657], ["C", "2a", 0.2115, 0.2821, 0.5392], ["C", "2a", 0.2244, 0, 0.7166], ["C", "2a", 0.238, 0.0363, 0.9992], ["C", "2a", 0.2507, 0.3523, 0.4329], ["C", "2a", 0.2568, 0.8257, 0.0725], ["C", "2a", 0.262, 0.0699, 0.6014], ["C", "2a", 0.3328, 0.2148, 0.0066], ["C", "2a", 0.3384, 0.2094, 0.3873], ["C", "2a", 0.3503, 0.9276, 0.5552], ["C", "2a", 0.369, 0.7953, 0.1527], ["C", "2a", 0.3882, -0.0035, 0.4483], ["C", "2a", 0.4464, 0.1822, 0.0847], ["C", "2a", 0.4645, 0.9724, 0.1588], ["H", "2a", 0.0068, 1.0268, 0.1617], ["H", "2a", 0.0241, 0.197, 0.3006], ["H", "2a", 0.1137, 0.9279, 0.2902], ["H", "2a", 0.1839, 0.6852, 0.0659], ["H", "2a", 0.2101, 0.5179, 0.3867], ["H", "2a", 0.3176, 0.3803, 0.9511], ["H", "2a", 0.3671, 0.2608, 0.3032], ["H", "2a", 0.3692, 0.5731, 0.7639], ["H", "2a", 0.3852, 0.6327, 0.2101], ["H", "2a", 0.3892, 0.7625, 0.6028], ["H", "2a", 0.457, 0.8855, 0.4127], ["H", "2a", 0.4796, 0.8203, 0.9106], ["O", "2a", 0.074, 0.6227, 0.5326], ["O", "2a", 0.2625, 0.8072, 0.7698], ["O", "2a", 0.4281, 0.4342, 0.7613], ["S", "2a", 0.0912, 0.0833, 0.9034]], "relaxed_in": "r²SCAN+rVV10", "before_relaxation": {"source": "a measured one from the Crystallography Open Database", "space_group": "P2_1", "cell": {"a": 10.9, "b": 5.54, "c": 11.358, "beta": 100.56}, "sites": [["C", "2a", 0.0224, 0, 0.2588], ["C", "2a", 0.0777, 0.3519, 0.7017], ["C", "2a", 0.1149, 0.4295, 0.5871], ["C", "2a", 0.1345, 0.161, 0.764], ["C", "2a", 0.2104, 0.2855, 0.5399], ["C", "2a", 0.2243, 0.0053, 0.7141], ["C", "2a", 0.2375, 0.0352, 0.9958], ["C", "2a", 0.248, 0.3572, 0.4343], ["C", "2a", 0.2583, 0.8281, 0.0683], ["C", "2a", 0.2616, 0.0785, 0.6002], ["C", "2a", 0.3292, 0.2106, 0.0051], ["C", "2a", 0.3353, 0.2216, 0.3882], ["C", "2a", 0.3496, 0.9437, 0.5537], ["C", "2a", 0.3697, 0.8032, 0.1484], ["C", "2a", 0.3857, 0.0147, 0.4476], ["C", "2a", 0.442, 0.183, 0.084], ["C", "2a", 0.4615, 0.9787, 0.1561], ["H", "2a", 0.0117, 0.9959, 0.1713], ["H", "2a", 0.0166, 0.1672, 0.2855], ["H", "2a", 0.1044, 0.9338, 0.2938], ["H", "2a", 0.1962, 0.7061, 0.0624], ["H", "2a", 0.214, 0.499, 0.394], ["H", "2a", 0.3148, 0.3517, 0.957], ["H", "2a", 0.3605, 0.27, 0.316], ["H", "2a", 0.381, 0.5594, 0.7669], ["H", "2a", 0.3834, 0.6647, 0.1985], ["H", "2a", 0.3849, 0.8034, 0.5946], ["H", "2a", 0.4451, 0.9216, 0.4156], ["H", "2a", 0.4948, 0.8026, 0.9114], ["O", "2a", 0.0707, 0.6105, 0.5357], ["O", "2a", 0.2638, 0.8179, 0.7658], ["O", "2a", 0.43, 0.4439, 0.7628], ["S", "2a", 0.0908, 0.0712, 0.8997]]}}, "measured": ["Measured at 100 K: a = 10.900 Å, b = 5.540 Å, c = 11.358 Å and β = 100.56° (Akiyama et al., Organic & biomolecular chemistry, 2014; COD 7154005). The relaxed volume is 4.6% smaller. In the measured cell, the relaxed fractional coordinates put every atom but H within 0.10 Å of its measured place, and every H within 0.25 Å. A measured place of H is often rough, above all where it was found with X-rays, which hardly see H and put it too near the atom that it is bonded to."], "notes_on_the_results": {"notes": ["DFT reaches this structure both by itself and after a learned potential has taken the relaxation's first steps. No distortion of lower symmetry was looked for, except any that an order of spins or orbitals brings, so the crystal may be unstable against one.", "The strongest bonds, judged by their lengths, form separate C₁₇H₁₂O₃S groups, and the shortest contact between those is H–O at 1.72 Å. Between atoms other than H it is O–O at 2.70 Å.", "No moments survive from a start with parallel spins.", "The band gap is indirect, from Γ to a point near k = (0.01, 0.41, −0.03). The least direct gap lies at a point near k = (0.05, 0.37, 0.02). Here k is in the reciprocal axes of the conventional cell.", "In our tests on crystals of molecules, so narrow a gap in r²SCAN+rVV10 was typically 25 to 40% narrower than HSE06's, which may itself be too narrow."]}, "run_times": {"relaxation_and_ground_state": ["The learned potential PET-MAD, first guess at the structure, which DFT may not use (66 atoms): 49 s on 4 vCPUs (Intel Xeon).", "r²SCAN+rVV10 single point, 2 runs (66 atoms, spin-polarised): 14 s (16 k-points) and 30 s (12 k-points) on 16 vCPUs.", "r²SCAN+rVV10 relaxation, 3 runs (66 atoms): from 19 s (12 k-points, 10 steps) to 91 s (30 k-points, 14 steps) on 16 vCPUs, summing to 2.6 min.", "r²SCAN+rVV10 single point with band energies, 3 runs (66 atoms, 16 k-points): from 37 s (bands at 48 k-points) to 57 s (bands at 62 k-points) on 16 vCPUs (Intel Xeon), summing to 2.2 min.", "Together these used 93 vCPU-minutes."]}}